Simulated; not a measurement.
{"material": "amorphous As₁₆P₅Se₇₉", "nominal_atomic_percent": {"As": 16.0, "P": 5.0, "Se": 79.0}, "how_its_cells_were_made": "A learned potential (a NEP) cooled 6 melts of about 100 atoms (starting temperature 1200 K) at 0.7 K/ps, under 0.3 GPa, and another, PET-MAD, annealed them. VASP, in r²SCAN+rVV10 without spin, then relaxed each glass's atoms and volume at 0 K. The melts were cooled under a load, which was chosen to bring six trial glasses near their measured densities. So fast a quench leaves more disorder than a real glass has, and the composition may really crystallise or unmix.", "cell": "Number 1 of 6. One cell's values scatter about the glass's.", "atoms_in_the_cell": {"As": 17, "P": 5, "Se": 82}, "structure": {"method": "A learned potential's quench, last relaxed in r²SCAN+rVV10 by our DFT code.", "cubic_cell_side_angstrom": 14.613, "positions_angstrom": {"As": [[5.77, 12.91, 6.26], [6.82, 9.99, 11.78], [6.14, 13.45, 11.02], [10.35, 1.33, 7.46], [10.66, 9.32, 11.52], [5.48, 12.54, 14.52], [1.73, 11.18, 13.21], [3.15, 2.22, 13.45], [12.57, 7.51, 9.29], [1.99, 7.05, 8.62], [9.81, 13.83, 10.64], [9.11, 7.74, 2.64], [13.93, 11.63, 1.52], [4.37, 9.63, 0.92], [3.92, 4.55, 6.25], [4.82, 5.33, 10.31], [0.92, 10.56, 8.75]], "P": [[10.95, 14.22, 13.78], [0.4, 4.47, 5.22], [7.61, 3.78, 11.66], [6.26, 4.67, 3.92], [9.78, 9.32, 5.35]], "Se": [[13.68, 6.53, 11.25], [9.49, 3.6, 6.9], [12.19, 1.71, 8.91], [12.21, 5.57, 2.97], [6.8, 0.91, 8.25], [11.37, 12.74, 12.13], [10.56, 4.94, 12.79], [2.11, 5.48, 0.69], [10.78, 12.83, 8.68], [3.19, 4.7, 13.41], [2.44, 2.47, 7.06], [1.58, 12.08, 0.85], [0.22, 9.34, 13.46], [10.61, 12.6, 0.78], [5.78, 14.09, 4.14], [10.25, 7.5, 10.02], [14.54, 10.23, 4.64], [3.68, 9.66, 13.23], [7.04, 5.16, 13.38], [12.68, 4.51, 11.73], [0.64, 3.93, 7.45], [2.47, 8.53, 1.93], [6.38, 10.65, 5.66], [8.49, 10.47, 6.78], [1.67, 1.64, 0.62], [3.7, 8.08, 7.22], [5.23, 4.55, 1.88], [13.7, 11.11, 10.19], [6.77, 8.14, 2.65], [13.84, 9.46, 2.57], [12.47, 1.04, 1.73], [14.56, 6.21, 0.11], [4.43, 13.75, 12.71], [10.96, 6.76, 14.18], [12.69, 11.27, 5.65], [0.33, 7.65, 7.08], [6.03, 2.4, 1.39], [2.33, 12.56, 5.81], [3.29, 0.52, 1.98], [10.27, 4.72, 8.76], [6.28, 5.64, 8.41], [10.02, 10.04, 3.3], [8.41, 4.54, 3.61], [1.42, 14.24, 9.29], [9.47, 8.45, 13.45], [1.71, 8.85, 10.24], [5.35, 6.39, 4.93], [9.13, 7.15, 4.99], [3.13, 9.09, 4.1], [3.65, 11.42, 4.19], [8.81, 10.57, 10.57], [0.99, 14.06, 4.64], [6.08, 8.0, 0.38], [5.48, 2.98, 5.22], [8.23, 2.83, 0.52], [11.93, 2.82, 4.46], [13.13, 4.6, 1.01], [13.09, 13.13, 9.06], [7.42, 11.7, 13.38], [7.85, 13.61, 7.26], [13.14, 14.6, 14.38], [5.72, 7.92, 8.43], [12.28, 5.67, 7.81], [7.32, 12.8, 2.86], [13.02, 10.67, 14.11], [7.07, 14.09, 0.93], [0.39, 0.37, 11.32], [6.22, 6.7, 11.81], [1.37, 2.43, 11.81], [13.81, 6.31, 4.57], [11.58, 0.71, 5.49], [4.91, 14.6, 9.28], [10.75, 14.03, 2.6], [2.5, 12.21, 9.7], [10.73, 1.52, 10.74], [14.25, 2.72, 4.01], [2.6, 1.12, 4.14], [5.6, 11.27, 10.13], [5.45, 3.16, 11.0], [8.14, 1.93, 12.95], [2.39, 5.05, 4.39], [11.64, 9.42, 6.66]]}}, "density": {"method": "The volume that VASP's r²SCAN+rVV10 gave after the learned potential's quench.", "known_error": "It was about 4% under the measured density in 32 chalcogenide glasses and films.", "g_per_cm3": 4.21}, "thermal_conductivity": {"method": "Calculated by the harmonic theory of Allen and Feldman, in r²SCAN+rVV10 without spin, by our plane-wave PAW DFT code. That relaxed the cell's atoms again at its volume, to 0.003 eV/Å, and found its force constants by perturbation theory, at 300 eV and Γ. They were interpolated to 4×4×4 wavevectors, with the long-ranged forces of the Born charges. A mode's diffusivity sums its couplings to the others by the heat flux, and we gave that sum's delta function a Gaussian's standard deviation of 0.36 meV, which is four spacings of the lower half of the modes. The modes have Bose–Einstein statistics, and the structure is frozen at every temperature. Anharmonicity, the long free paths of sound waves, any electrons' heat and a film's interfaces are left out.", "known_error": "It usually reads low, and it failed its check on changes. For about 35 chalcogenide glasses and films at room temperature, it gave a median of about 0.75 of the measured value, and 0.6 to 1.15 for eight in ten. Most bulk selenides read about 0.7, as did Ge₂Sb₂Te₅, the best-measured film, while one laboratory's films and two Te-rich glasses mostly read high. It followed the changes among bulk Ge–Ga–Se glasses, but among like tellurides it did worse than assuming none. Other temperatures are unchecked, and many such glasses soften or crystallise below 600 K.", "at_300_k_w_per_m_k": 0.132, "along_x_y_and_z_at_300_k_w_per_m_k": [0.127, 0.124, 0.145], "by_temperature_w_per_m_k": {"100 K": 0.122, "150 K": 0.128, "200 K": 0.13, "250 K": 0.131, "300 K": 0.132, "400 K": 0.133, "500 K": 0.133, "600 K": 0.133}}, "dielectric_response": {"method": "Perturbation theory in r²SCAN+rVV10 by our DFT code, on one shifted k-point, with the ions' part from the harmonic modes at Γ. One soft mode can dominate that part in a cell.", "known_error": "These weren't checked against measurements, and defect levels in a quenched cell's gap can inflate them. In 99 chalcogenide cells the electronic constant was a median 6% above that of a method in VASP, and the static one 9%.", "electronic_dielectric_constant": 7.61, "static_dielectric_constant": 10.4, "mean_born_charges_e": {"As": 1.7, "P": 1.57, "Se": -0.45}}, "run_times": ["r²SCAN+rVV10 relaxation, perturbation theory with a field and Allen–Feldman sums in our DFT code (104 atoms): 1,352 s on 16 vCPUs (AMD EPYC)."]}